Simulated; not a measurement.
{"formula": "NaAgPb2I6", "space_group": "R3", "property": "orbital make-up of the electronic states", "method": {"name": "r²SCAN+rVV10, with Löwdin's projections of the states", "program": "our DFT code", "known_error": "In our tests on 61 crystals, our DFT code and VASP agreed within 0.05 eV on a centre and 1 point on a share nine times in ten, but another choice of orbitals often changes a share by 10 to 60% of itself, and typically moves a centre by 0.1 eV, or by 0.3 for an early metal's d and 0.7 for a metal's p."}, "notes": ["Our DFT code projects the states on free atoms' orbitals, made orthogonal by Löwdin's method, and our own script averages over energy, so counts and shares are approximate.", "A shell's centre is the mean energy of the middle 80% of its filled states, over all its element's atoms, and its marks are the means around their 10% and 90% points. Its count includes its share of the bonds, so a formally empty shell has one too.", "Energies are from the valence-band top, and states are counted down to −12 eV, or −17 for Pb 6s, Pb 6p and I 5p. A shell may have gaps between its marks, so its centre is a mean and needn't be a level. Weight in a distant band can pull a mark far out, and the centre too.", "The shares of the highest filled and the lowest empty state are means over any states that are degenerate with them. Those within 0.3 eV can differ, since a flatter band nearby can outweigh that state.", "The rest of the states lies in shells that aren't named, such as most elements' outer s, or in no orbital, as between the atoms. Most metals' empty p shells aren't projected on, so their neighbours' counts and shares take in part of that weight.", "These states are calculated without spin–orbit coupling, which would split I 5p and Pb 6p.", "The remaining notes are on the crystal's structure and ground state.", "r²SCAN+rVV10 puts Cu's and Ag's filled d levels too high, so such a compound's gap is typically 1 to 2 eV too narrow, and can close.", "With spin–orbit coupling a gap in r²SCAN+rVV10 is usually too narrow, so it needn't be nearer the real one than the gap without."], "structure": {"cell": {"a": 7.849, "c": 21.701}, "sites": [["Na", "3a", 0, 0, 0], ["Ag", "3a", 0, 0, 0.5017], ["Pb", "3a", 0, 0, 0.1831], ["Pb", "3a", 0, 0, 0.6846], ["I", "9b", -0.0028, 0.3558, 0.7571], ["I", "9b", 0.0175, 0.6961, 0.5875]], "relaxed_in": "r²SCAN+rVV10", "starting_structure": "a calculated one from the Alexandria database"}, "values": {"filled_shells": {"Ag 4d": {"electrons_per_atom": 10.0, "centre_eV": -2.53, "lower_mark_eV": -3.3, "upper_mark_eV": -0.9}, "Pb 6s": {"electrons_per_atom": 2.0, "centre_eV": -7.12, "lower_mark_eV": -8.9, "upper_mark_eV": -1.8}, "Pb 6p": {"electrons_per_atom": 1.6, "centre_eV": null, "lower_mark_eV": null, "upper_mark_eV": -1.5}, "I 5p": {"electrons_per_atom": 5.4, "centre_eV": -1.68, "lower_mark_eV": -3.2, "upper_mark_eV": -0.4}}, "shares_within_0.3_eV_of_the_valence_band_top_percent": {"I 5p": 75, "Ag 4d": 20, "Pb 6s": 3, "Pb 6p": 1, "the rest": 1}, "shares_within_0.3_eV_of_the_conduction_band_bottom_percent": {"Pb 6p": 73, "I 5p": 12, "the rest": 15}, "shares_of_the_highest_filled_state_percent": {"I 5p": 77, "Pb 6s": 19, "Ag 4d": 1, "Pb 6p": 1, "the rest": 1}, "shares_of_the_lowest_empty_state_percent": {"Pb 6p": 75, "I 5p": 9, "the rest": 16}}, "ground_state": {"method": "r²SCAN+rVV10", "program": "our DFT code", "energy_above_hull_meV_per_atom": 36, "magnetic_order": "none"}, "notes_on_the_results": {"notes": ["Part of Pb 6p lies far down, among the s bands, which pull its lower mark down to −11.4 eV, and can pull its centre too, which comes out at −3.43 eV, so neither is given as a value."]}, "run_times": {"this_property": ["Our DFT code, r²SCAN+rVV10 single point with density of states (10 atoms, 4×4×4 k-mesh, 9×9×9 k-mesh for the density of states): 54 s on 16 vCPUs (Intel Xeon)."]}}